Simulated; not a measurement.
{"material": "WC on GaN(10-10)", "family": "contacts to nitride semiconductors", "design": {"semiconductor": "GaN", "face": "(10-10)", "contact": "WC"}, "name": "WC on GaN(10-10)", "semiconductor": "GaN", "semiconductor_face": "(10-10)", "contact": "WC", "contact_structure": "WC type", "contact_space_group": "P-6m2", "spin": "none, so any magnetic order is left out", "terminating_element": null, "segregated_element": null, "method": "Periodic cells of alternating semiconductor and contact, each with two interfaces and its own orientation of the contact, which takes the strain. The learned potential PET-MAD chose each cell's endings and arrangement. Our DFT code then relaxed all but the semiconductor's middle in r²SCAN (PAW, 480 eV). A barrier joins r²SCAN's Fermi level to the bulk's HSE06 band edges through the electrostatic potential in that middle, with spin–orbit coupling in the valence edge. It and the interface energy are means of the cell's two interfaces. The interface energy is against the bulk semiconductor and the strained contact, whose strain energy is the learned potential's, at the chemical potentials given, which are in the middle of any range that is left free, and against the pure element for any added atoms. That with no reservoir has each cell at the potentials that favour it least, of those that the two crystals allow. A relaxation has settled once its forces are under 0.12 eV/Å and the next step promises under 0.03 eV, or once they are under 0.35 eV/Å and two steps have gained under 0.03 eV.", "check_against_measurements": {"summary": "This method failed its comparison with measurements on such contacts. Against published electron barriers of 13 contacts on GaN and AlN, it was 1.16 eV off (root mean square), though studies of n-type and p-type layers differ by more than that among themselves. Within one study, the difference between two contacts was 1.00 eV off, which is worse than the 0.42 eV of predicting none. AlGaN₂, BN, most compounds and interface energies are unchecked. That comparison came before the search was made to favour stoichiometric faces, and a rerun of most of its cases was still worse than predicting none. The calculated gaps of GaN and AlN are 3.15 and 5.61 eV, against a measured 3.43 (Liu et al., MRS Proceedings) and 6.02 (Physical Review B 82, 075208, 2010). So these values are this method's, and aren't known to be a real contact's.", "properties": {}}, "notes": ["every interface is clean and at 0 K; the search lets the outer 3 to 4 Å of each crystal mix, which for a reactive metal can take up most or all of the contact, as that may be only 11 Å thick", "the search is short and can miss the lowest arrangement, and the barriers have no image lowering or band bending", "the k-mesh is shifted to leave out the zone's centre, so states at a band's very edge aren't sampled; a negative barrier means that the Fermi level lies in the band, and its size is rough", "VASP supplied the band edges' small steps from the k-mesh to the true extrema, and the spin–orbit shift", "in choosing the cells, any more or less N than a stoichiometric face has was priced at whichever end of the semiconductor's range of chemical potentials favours it least"], "electron_barrier_eV": 1.21, "hole_barrier_eV": 1.94, "hse06_band_gap_eV": 3.15, "interface_energy_J_per_m2": 3.32, "interface_energy_with_no_reservoir_J_per_m2": 3.59, "values_are": "means over the cells", "cells_without_a_result": 0, "barrier_standard_error_eV": 0.19, "barrier_standard_error_is": "from the 0.27 eV by which such a contact's cells usually scatter", "chemical_potentials_against_the_elements_eV": {"Ga": -0.65, "N": -0.65, "W": -0.23, "C": -0.23}, "cells": [{"contact_face": "(11-21)", "contact_strains_percent": [3.0, 0.0], "area_angstrom2": 33.1, "formula": "C18Ga26N28W20", "electron_barrier_eV": 1.34, "hole_barrier_eV": 1.81, "interface_energy_J_per_m2": 3.06, "k_mesh": [6, 4, 1], "largest_force_eV_per_angstrom": 0.045, "relaxation_settled": true, "thickest_mixed_layer_angstrom": 0.0, "contact_atoms": 38, "contact_atoms_over_3.6_angstrom_from_the_semiconductors": 20, "structure_from_the_learned_potential": {"lattice_angstrom": [[0.0, 5.194, 0.0], [-6.377, 0.0, 0.0], [-0.916, -2.585, 31.324]], "species": ["C", "C", "W", "W", "C", "C", "W", "W", "C", "C", "W", "W", "N", "N", "Ga", "N", "Ga", "Ga", "N", "N", "Ga", "N", "Ga", "Ga", "N", "Ga", "N", "Ga", "N", "Ga", "N", "Ga", "N", "Ga", "N", "Ga", "N", "Ga", "N", "Ga", "N", "Ga", "N", "Ga", "N", "Ga", "N", "Ga", "N", "Ga", "N", "Ga", "N", "Ga", "N", "Ga", "N", "Ga", "N", "N", "Ga", "Ga", "N", "Ga", "N", "N", "W", "W", "C", "C", "W", "W", "C", "C", "W", "W", "C", "C", "W", "W", "C", "C", "W", "W", "C", "C", "W", "W", "C", "C", "W", "W"], "cartesian_positions_angstrom": [[-6.186, 3.599, -13.092], [-3.007, 1.002, -13.07], [-1.091, 0.147, -12.441], [-4.268, 2.721, -12.406], [-2.384, 3.599, -11.802], [-5.525, 1.002, -11.791], [-0.444, 2.711, -11.201], [-3.596, 0.11, -11.092], [-1.664, 1.021, -10.555], [-4.824, 3.544, -10.441], [-6.181, 5.231, -9.931], [-2.915, 2.676, -9.766], [-1.138, 3.641, -9.504], [-4.048, 0.858, -9.236], [-6.065, 2.352, -8.772], [-3.198, 3.227, -7.597], [-3.322, 5.205, -7.519], [-0.042, 5.199, -7.301], [-6.28, 3.234, -7.122], [-1.706, 0.634, -6.515], [-1.638, 2.605, -6.491], [-4.795, 0.637, -6.393], [-4.662, 2.583, -6.364], [-4.777, -0.001, -4.575], [-4.752, 3.245, -4.564], [-1.619, 0.006, -4.624], [-1.612, 3.235, -4.636], [0.0, 2.599, -3.682], [0.0, 0.642, -3.682], [-3.188, 2.599, -3.682], [-3.188, 0.642, -3.682], [-3.188, 0.002, -1.841], [-3.188, 3.239, -1.841], [0.0, 0.002, -1.841], [0.0, 3.239, -1.841], [-4.783, 2.599, -0.92], [-4.783, 0.642, -0.92], [-1.594, 2.599, -0.92], [-1.594, 0.642, -0.92], [-1.594, 0.002, 0.92], [-1.594, 3.239, 0.92], [-4.783, 0.002, 0.92], [-4.783, 3.239, 0.92], [-3.188, 2.599, 1.841], [-3.188, 0.642, 1.841], [0.0, 2.599, 1.841], [0.0, 0.642, 1.841], [0.0, 0.002, 3.682], [0.0, 3.239, 3.682], [-3.188, 0.002, 3.682], [-3.188, 3.239, 3.682], [-1.569, 2.606, 4.625], [-1.577, 0.64, 4.635], [-4.788, 2.598, 4.576], [-4.813, 0.65, 4.564], [-4.907, 5.185, 6.364], [-4.773, 3.238, 6.395], [-1.552, 5.208, 6.489], [-1.483, 3.237, 6.514], [-3.286, 0.643, 7.118], [-3.148, 2.611, 7.303], [-6.245, 2.616, 7.522], [0.007, 0.637, 7.597], [-3.497, 4.962, 8.772], [-5.51, 3.464, 9.239], [-2.05, 1.054, 9.51], [-0.272, 0.089, 9.768], [-3.382, 2.647, 9.933], [-4.745, 0.955, 10.44], [-1.525, 3.63, 10.558], [-5.968, 2.717, 11.092], [-2.744, 0.127, 11.203], [-4.045, 3.61, 11.793], [-0.806, 1.014, 11.806], [-5.296, 0.136, 12.41], [-2.096, 2.756, 12.446], [-0.183, 3.612, 13.073], [-3.382, 1.014, 13.095], [-1.442, 0.143, 13.738], [-4.638, 2.736, 13.722], [-5.9, 1.008, 14.372], [-2.715, 3.611, 14.38], [-3.977, 0.139, 15.019], [-0.785, 2.737, 15.018], [-2.054, 1.013, 15.664], [-5.242, 3.605, 15.663], [-0.126, 0.139, 16.309], [-3.319, 2.736, 16.309], [-4.584, 1.008, 16.955], [-1.393, 3.61, 16.948], [-2.661, 0.142, 17.59], [-5.842, 2.736, 17.605]]}, "structure_relaxed_in_r2scan": {"lattice_angstrom": [[0.0, 5.194, 0.0], [-6.377, 0.0, 0.0], [-0.865, -2.582, 31.315]], "species": ["C", "C", "W", "W", "C", "C", "W", "W", "C", "C", "W", "W", "N", "N", "Ga", "N", "Ga", "Ga", "N", "N", "Ga", "N", "Ga", "Ga", "N", "Ga", "N", "Ga", "N", "Ga", "N", "Ga", "N", "Ga", "N", "Ga", "N", "Ga", "N", "Ga", "N", "Ga", "N", "Ga", "N", "Ga", "N", "Ga", "N", "Ga", "N", "Ga", "N", "Ga", "N", "Ga", "N", "Ga", "N", "N", "Ga", "Ga", "N", "Ga", "N", "N", "W", "W", "C", "C", "W", "W", "C", "C", "W", "W", "C", "C", "W", "W", "C", "C", "W", "W", "C", "C", "W", "W", "C", "C", "W", "W"], "cartesian_positions_angstrom": [[-6.196, 3.581, -13.092], [-3.029, 0.99, -13.088], [-1.112, 0.133, -12.449], [-4.282, 2.712, -12.412], [-2.403, 3.59, -11.795], [-5.527, 0.982, -11.772], [-0.47, 2.704, -11.23], [-3.61, 0.105, -11.119], [-1.67, 1.053, -10.6], [-4.817, 3.547, -10.443], [-6.186, 5.226, -9.934], [-2.901, 2.669, -9.783], [-1.129, 3.649, -9.511], [-4.058, 0.824, -9.262], [-5.986, 2.403, -8.814], [-3.176, 3.223, -7.582], [-3.322, 5.202, -7.514], [-0.064, 5.226, -7.311], [-6.265, 3.248, -7.136], [-1.718, 0.645, -6.494], [-1.616, 2.613, -6.495], [-4.795, 0.642, -6.397], [-4.654, 2.59, -6.37], [-4.777, -0.001, -4.582], [-4.753, 3.247, -4.561], [-1.62, 0.008, -4.626], [-1.608, 3.239, -4.63], [0.0, 2.599, -3.682], [0.0, 0.642, -3.682], [-3.188, 2.599, -3.682], [-3.188, 0.642, -3.682], [-3.188, 0.002, -1.841], [-3.188, 3.239, -1.841], [0.0, 0.002, -1.841], [0.0, 3.239, -1.841], [-4.783, 2.599, -0.92], [-4.783, 0.642, -0.92], [-1.594, 2.599, -0.92], [-1.594, 0.642, -0.92], [-1.594, 0.002, 0.92], [-1.594, 3.239, 0.92], [-4.783, 0.002, 0.92], [-4.783, 3.239, 0.92], [-3.188, 2.599, 1.841], [-3.188, 0.642, 1.841], [0.0, 2.599, 1.841], [0.0, 0.642, 1.841], [0.0, 0.002, 3.682], [0.0, 3.239, 3.682], [-3.188, 0.002, 3.682], [-3.188, 3.239, 3.682], [-1.569, 2.606, 4.626], [-1.581, 0.643, 4.63], [-4.788, 2.597, 4.582], [-4.813, 0.651, 4.56], [-4.914, 5.191, 6.37], [-4.772, 3.243, 6.397], [-1.575, 5.216, 6.495], [-1.474, 3.248, 6.495], [-3.303, 0.657, 7.136], [-3.127, 2.636, 7.312], [-6.246, 2.612, 7.514], [-0.015, 0.633, 7.583], [-3.583, 5.01, 8.814], [-5.513, 3.432, 9.263], [-2.066, 1.064, 9.512], [-0.293, 0.084, 9.784], [-3.386, 2.642, 9.936], [-4.756, 0.962, 10.444], [-1.526, 3.662, 10.602], [-5.963, 2.714, 11.12], [-2.725, 0.12, 11.232], [-4.046, 3.592, 11.773], [-0.793, 1.006, 11.796], [-5.291, 0.128, 12.414], [-2.084, 2.744, 12.451], [-0.168, 3.601, 13.09], [-3.377, 0.998, 13.093], [-1.424, 0.124, 13.741], [-4.622, 2.722, 13.72], [-5.877, 1.0, 14.373], [-2.697, 3.603, 14.376], [-3.96, 0.124, 15.015], [-0.765, 2.72, 15.019], [-2.031, 1.001, 15.658], [-5.22, 3.593, 15.658], [-0.103, 0.124, 16.301], [-3.297, 2.72, 16.297], [-4.562, 1.001, 16.943], [-1.365, 3.603, 16.94], [-2.638, 0.125, 17.575], [-5.817, 2.722, 17.596]]}}, {"contact_face": "(11-21)", "contact_strains_percent": [3.0, 0.0], "area_angstrom2": 33.1, "formula": "C18Ga31N31W20", "electron_barrier_eV": 1.07, "hole_barrier_eV": 2.08, "interface_energy_J_per_m2": 3.58, "rough_electron_barriers_at_the_semiconductors_upper_and_lower_faces_from_the_field_in_its_middle_eV": [0.83, 1.32], "k_mesh": [6, 4, 1], "largest_force_eV_per_angstrom": 0.118, "relaxation_settled": true, "thickest_mixed_layer_angstrom": 0.0, "contact_atoms": 38, "contact_atoms_over_3.6_angstrom_from_the_semiconductors": 22, "structure_from_the_learned_potential": {"lattice_angstrom": [[0.0, 5.194, 0.0], [-6.377, 0.0, 0.0], [-2.218, 0.547, 34.726]], "species": ["C", "C", "W", "W", "C", "C", "W", "W", "C", "C", "W", "W", "N", "Ga", "N", "Ga", "Ga", "N", "N", "Ga", "N", "Ga", "Ga", "N", "Ga", "N", "Ga", "N", "Ga", "N", "Ga", "N", "Ga", "N", "Ga", "N", "Ga", "N", "Ga", "N", "Ga", "N", "Ga", "N", "Ga", "N", "Ga", "N", "Ga", "N", "Ga", "N", "Ga", "N", "Ga", "Ga", "N", "N", "N", "N", "Ga", "Ga", "Ga", "Ga", "N", "N", "N", "Ga", "N", "Ga", "N", "Ga", "Ga", "N", "W", "W", "C", "C", "W", "W", "C", "C", "W", "W", "C", "C", "W", "W", "C", "C", "W", "W", "C", "C", "W", "W", "C", "C", "W", "W"], "cartesian_positions_angstrom": [[-0.737, 2.346, -13.092], [-3.936, 4.951, -13.081], [-2.654, 3.213, -12.43], [-5.841, 0.618, -12.42], [-1.402, 4.913, -11.842], [-4.564, 2.373, -11.721], [-0.111, 3.233, -11.173], [-3.336, 0.661, -11.11], [-5.276, 4.901, -10.554], [-2.058, 2.345, -10.546], [-0.804, 0.568, -9.941], [-3.73, 3.403, -9.759], [-2.668, 5.095, -9.302], [-5.972, 2.454, -8.781], [-3.252, 3.196, -7.516], [-0.006, 5.253, -7.395], [-3.144, 5.155, -7.358], [-6.363, 3.296, -7.166], [-4.743, 0.641, -6.47], [-1.646, 2.599, -6.485], [-1.609, 0.65, -6.413], [-4.718, 2.597, -6.381], [-4.777, 0.004, -4.601], [-4.768, 3.244, -4.574], [-1.597, -0.003, -4.588], [-1.615, 3.236, -4.619], [0.0, 2.599, -3.682], [0.0, 0.642, -3.682], [-3.188, 2.599, -3.682], [-3.188, 0.642, -3.682], [-3.188, 0.002, -1.841], [-3.188, 3.239, -1.841], [0.0, 0.002, -1.841], [0.0, 3.239, -1.841], [-4.783, 2.599, -0.92], [-4.783, 0.642, -0.92], [-1.594, 2.599, -0.92], [-1.594, 0.642, -0.92], [-1.594, 0.002, 0.92], [-1.594, 3.239, 0.92], [-4.783, 0.002, 0.92], [-4.783, 3.239, 0.92], [-3.188, 2.599, 1.841], [-3.188, 0.642, 1.841], [0.0, 2.599, 1.841], [0.0, 0.642, 1.841], [0.0, 0.002, 3.682], [0.0, 3.239, 3.682], [-3.188, 0.002, 3.682], [-3.188, 3.239, 3.682], [-1.591, 2.597, 4.581], [-1.595, 0.644, 4.596], [-4.784, 2.602, 4.598], [-4.784, 0.645, 4.604], [-1.601, 5.192, 6.418], [-4.784, 5.196, 6.428], [-1.582, 3.24, 6.425], [-4.782, 3.238, 6.467], [-0.012, 0.647, 7.347], [-3.189, 0.635, 7.35], [-3.161, 2.588, 7.334], [-0.012, 2.605, 7.362], [-0.018, 5.213, 9.157], [-3.209, 5.179, 9.175], [-3.104, 3.224, 9.183], [-0.042, 3.251, 9.265], [-4.792, 0.746, 10.039], [-4.748, 2.672, 10.029], [-1.641, 0.578, 10.126], [-1.602, 2.519, 10.218], [-4.334, 3.636, 11.626], [-1.288, 4.937, 11.835], [-5.03, 0.284, 11.882], [-1.597, 3.03, 12.431], [-3.525, 3.723, 13.261], [-0.35, 1.4, 13.427], [-2.214, 0.285, 13.857], [-5.342, 2.876, 14.049], [-4.136, 1.154, 14.511], [-0.91, 3.817, 14.521], [-6.05, 0.308, 15.189], [-2.817, 2.857, 15.188], [-1.594, 1.158, 15.836], [-4.768, 3.763, 15.853], [-3.501, 0.296, 16.475], [-0.321, 2.902, 16.49], [-5.423, 1.164, 17.128], [-2.234, 3.759, 17.122], [-0.975, 0.301, 17.773], [-4.158, 2.89, 17.779], [-2.898, 1.168, 18.421], [-6.087, 3.768, 18.424], [-4.825, 0.298, 19.062], [-1.635, 2.898, 19.067], [-0.371, 1.172, 19.711], [-3.557, 3.764, 19.71], [-2.297, 0.298, 20.351], [-5.492, 2.895, 20.358], [-4.223, 1.166, 21.002], [-1.028, 3.765, 21.012]]}, "structure_relaxed_in_r2scan": {"lattice_angstrom": [[0.0, 5.194, 0.0], [-6.377, 0.0, 0.0], [-2.268, 0.527, 34.705]], "species": ["C", "C", "W", "W", "C", "C", "W", "W", "C", "C", "W", "W", "N", "Ga", "N", "Ga", "Ga", "N", "N", "Ga", "N", "Ga", "Ga", "N", "Ga", "N", "Ga", "N", "Ga", "N", "Ga", "N", "Ga", "N", "Ga", "N", "Ga", "N", "Ga", "N", "Ga", "N", "Ga", "N", "Ga", "N", "Ga", "N", "Ga", "N", "Ga", "N", "Ga", "N", "Ga", "Ga", "N", "N", "N", "N", "Ga", "Ga", "Ga", "Ga", "N", "N", "N", "Ga", "N", "Ga", "N", "Ga", "Ga", "N", "W", "W", "C", "C", "W", "W", "C", "C", "W", "W", "C", "C", "W", "W", "C", "C", "W", "W", "C", "C", "W", "W", "C", "C", "W", "W"], "cartesian_positions_angstrom": [[-0.674, 2.367, -13.099], [-3.878, 4.975, -13.082], [-2.589, 3.239, -12.443], [-5.794, 0.642, -12.438], [-1.346, 4.941, -11.855], [-4.497, 2.381, -11.71], [-0.034, 3.253, -11.208], [-3.291, 0.682, -11.149], [-5.226, 4.892, -10.548], [-2.014, 2.344, -10.59], [-0.779, 0.553, -9.93], [-3.711, 3.413, -9.796], [-2.621, 5.099, -9.339], [-5.999, 2.434, -8.781], [-3.274, 3.198, -7.529], [-0.016, 5.247, -7.42], [-3.144, 5.154, -7.374], [-6.382, 3.294, -7.162], [-4.746, 0.642, -6.474], [-1.667, 2.598, -6.481], [-1.622, 0.651, -6.414], [-4.734, 2.598, -6.379], [-4.777, 0.007, -4.611], [-4.769, 3.247, -4.572], [-1.599, -0.002, -4.595], [-1.618, 3.237, -4.615], [0.0, 2.599, -3.682], [0.0, 0.642, -3.682], [-3.188, 2.599, -3.682], [-3.188, 0.642, -3.682], [-3.188, 0.002, -1.841], [-3.188, 3.239, -1.841], [0.0, 0.002, -1.841], [0.0, 3.239, -1.841], [-4.783, 2.599, -0.92], [-4.783, 0.642, -0.92], [-1.594, 2.599, -0.92], [-1.594, 0.642, -0.92], [-1.594, 0.002, 0.92], [-1.594, 3.239, 0.92], [-4.783, 0.002, 0.92], [-4.783, 3.239, 0.92], [-3.188, 2.599, 1.841], [-3.188, 0.642, 1.841], [0.0, 2.599, 1.841], [0.0, 0.642, 1.841], [0.0, 0.002, 3.682], [0.0, 3.239, 3.682], [-3.188, 0.002, 3.682], [-3.188, 3.239, 3.682], [-1.591, 2.597, 4.587], [-1.596, 0.644, 4.594], [-4.785, 2.602, 4.607], [-4.785, 0.644, 4.603], [-1.607, 5.194, 6.423], [-4.789, 5.199, 6.437], [-1.586, 3.242, 6.423], [-4.787, 3.24, 6.468], [-0.019, 0.653, 7.343], [-3.193, 0.638, 7.347], [-3.162, 2.59, 7.344], [-0.021, 2.609, 7.377], [-0.036, 5.224, 9.165], [-3.21, 5.189, 9.189], [-3.106, 3.236, 9.171], [-0.05, 3.264, 9.253], [-4.806, 0.752, 10.028], [-4.751, 2.682, 10.016], [-1.646, 0.599, 10.126], [-1.612, 2.542, 10.271], [-4.342, 3.641, 11.614], [-1.293, 4.959, 11.866], [-5.045, 0.266, 11.886], [-1.558, 3.04, 12.332], [-3.506, 3.667, 13.248], [-0.312, 1.409, 13.462], [-2.173, 0.25, 13.857], [-5.293, 2.877, 14.066], [-4.097, 1.151, 14.519], [-0.88, 3.808, 14.543], [-6.0, 0.305, 15.185], [-2.791, 2.852, 15.181], [-1.572, 1.158, 15.831], [-4.744, 3.772, 15.854], [-3.484, 0.3, 16.472], [-0.3, 2.902, 16.482], [-5.408, 1.17, 17.121], [-2.213, 3.758, 17.118], [-0.958, 0.296, 17.766], [-4.138, 2.885, 17.765], [-2.883, 1.166, 18.409], [-6.071, 3.768, 18.408], [-4.81, 0.291, 19.052], [-1.616, 2.888, 19.05], [-0.354, 1.17, 19.694], [-3.542, 3.764, 19.688], [-2.284, 0.288, 20.333], [-5.474, 2.896, 20.34], [-4.211, 1.167, 20.972], [-1.011, 3.766, 20.984]]}}], "notes_on_the_results": {"notes": ["the search could add or remove atoms at the chemical potentials given, as if from a reservoir, and the interface energy includes what that gained; had the two crystals been their only source, with pure elements left over, the same cells would give 3.59 J/m², or less if those elements reacted in turn"]}, "run_times": ["structure search with the learned potential PET-MAD, 8 runs (90 to 218 atoms): 489 to 1,225 s each on 16 vCPUs (AMD EPYC).", "r²SCAN relaxation in our DFT code, 2 runs (92 to 100 atoms): 68 to 90 s each on 16 vCPUs (AMD EPYC).", "r²SCAN single point in our DFT code (92 atoms): 139 s on 16 vCPUs (AMD EPYC).", "r²SCAN single point in our DFT code (100 atoms): 85 s on 16 vCPUs (AMD EPYC)."]}